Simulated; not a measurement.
{"formula": "SrIrGa6", "space_group": "P4/mmm", "property": "Bader charges", "method": {"name": "r²SCAN, with Bader's analysis of the density", "program": "our DFT code", "known_error": "In our tests on over 100 crystals, our DFT code's and VASP's mean charges of an element differed by 0.01 e in the median, and by about 0.3 e at most, in perchlorates, where our DFT code's match a calculation with all the electrons."}, "notes": ["Sites are numbered by element in the order of the structure's list, and are given only where an element's atoms differ by 0.05 e or more.", "A Bader charge is not an oxidation state: in a salt it's usually smaller, and in an alloy it also counts how the atoms share the space.", "Our own script averages the atoms' charges, and gives any maximum of the density on a bond between two like atoms of a non-metal or metalloid to those atoms.", "Electrons between the atoms, as in an electride, count as an atom's unless the density has a maximum there.", "The values leave out spin–orbit coupling."], "structure": {"cell": {"a": 4.311, "c": 8.286}, "sites": [["Sr", "1a", 0, 0, 0], ["Ir", "1b", 0, 0, 0.5], ["Ga", "2h", 0.5, 0.5, 0.1493], ["Ga", "4i", 0, 0.5, 0.3345]], "relaxed_in": "r²SCAN", "starting_structure": "a calculated one from the Alexandria database"}, "values": {"mean_charges_e": {"Sr": 1.35, "Ir": -1.4, "Ga": 0.01}, "charges_of_unlike_sites_e": {"Ga1": -0.56, "Ga2": 0.29}, "mean_basin_volumes_Å3": {"Sr": 19.0, "Ir": 23.6, "Ga": 18.6}}, "ground_state": {"method": "r²SCAN", "program": "our DFT code", "energy_above_hull_meV_per_atom": 16, "magnetic_order": "none"}, "run_times": {"this_property": ["Our DFT code, r²SCAN single point with Bader charges (8 atoms, 576 k-points): 25 s on 4 vCPUs (AMD EPYC)."]}}